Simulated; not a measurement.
{"material": "amorphous SiO₂/largely crystalline HfO₂ with an oxide layer of 75% Y and 25% W", "family": "dipole layers between amorphous silica and largely crystalline hafnia", "design": {"dopant": "Y", "codopant": "W", "share": 25}, "added_cations_1e14_per_cm2": {"W": 1.81, "Y": 5.44}, "method": "Learned potentials made this structure. NEP89 quenched the two films, and PET-MAD relaxed them, and then, with every mass set to 25 u, melted the middle of the stack at 5000 K, held it at 3200 K for 4.5 ps, cooled it to 1400 K in 9 ps and then to 100 K, and relaxed it. r²SCAN at 500 eV (PAW, Γ point, dipole correction) then relaxed it for up to 12 steps, towards 0.12 eV/Å. Atoms tagged 0 stayed where the potentials put them, and those tagged 2 moved as one body. The undoped stacks' and crystalline oxides' values were calculated beforehand in the DFT code, with the same PAW files. A threshold shift is the vacuum step of a blank, which is the same stack with a layer of HfO₂, less this stack's.", "check_against_measurements": "This method missed its check: for six elements, differences between mean shifts were 0.32 V off, where 0.25 was allowed and predicting no change gives 0.44. That supports a large change's direction, and not its size. The other quantities are unchecked. No measured shift was compared for W. Measured with Y alone, in other stacks: −0.14 V for 0.1 nm of its oxide, and −0.22 V for 0.7 nm (Zheng et al., IEEE Transactions on Electron Devices, 2022).", "limits": "There is no silicon channel, gate metal or fixed charge, and the layer was put at the interface by hand. The potentials have no explicit long-range electrostatics. PET-MAD's energies favour large dipoles more than r²SCAN's do, so it probably exaggerates differences between layers. The slab's free faces can set its gap. The melt's height is fixed by an assumed volume for each oxide, which the added thickness mostly repeats.", "note": "This is one small glass. Its step scatters from glass to glass by 0.6 to 1.2 V, depending on the layer, so only the mean of many is a prediction. A state's shares are as the DFT code divides it among the atoms, and another division would give other shares.", "zero_of_the_shifts": "The blank only adds HfO₂ to HfO₂, which should shift nothing, yet its vacuum step lies 0.26 ± 0.05 V from that of the stack with no layer, for an unknown cause. So the zero of these shifts is unsure by about that much, and those from the blank were mostly more negative than the measured ones.", "threshold_shift_of_all_cells_V": {"mean": -0.401, "standard_error": 0.072, "cells": 128, "mean_from_the_stack_with_no_layer": -0.137}, "r2SCAN": {"vacuum_step_hafnia_less_silica_eV": -0.709, "slab_gap_eV": 3.316, "highest_filled_state_shares": {"O": 0.95, "Si": 0.0, "Hf": 0.05, "Y": 0.0, "W": 0.0}, "lowest_empty_state_shares": {"O": 0.38, "Si": 0.0, "Hf": 0.01, "Y": 0.03, "W": 0.58}, "threshold_shift_V": -0.267, "largest_force_left_eV_per_angstrom": 0.063, "dopants": {"W": {"effective_coordination_number": 4.66, "oxygen_bond_angstrom": 1.86, "share_of_its_oxygens_on_Si": 0.0, "share_of_its_oxygens_on_Hf": 0.5}, "Y": {"effective_coordination_number": 5.45, "oxygen_bond_angstrom": 2.288, "share_of_its_oxygens_on_Si": 0.21, "share_of_its_oxygens_on_Hf": 0.58}}, "Si_O_Si_bridges": 46, "oxygens_on_one_Si": 4, "O_O_bonds": 0}, "structure_from_the_learned_potentials": {"cell_angstrom": [10.5, 10.5, 30.0], "elements": "O O O O O O Si O Si Si Si O O O O O Si Si Si O O O O O O Si Si Si O O O Si O O O O Si O O O O Si O O O O Si Si O O Si Si O O Si O O O O O Si Si Si Si O O O Si O O O Si O O Hf O O Hf O Hf O O O Hf O Hf O O O O Hf O Hf Hf Hf Hf O O O O O O Hf O O O Hf O Hf O O O O Hf O O Hf Hf O O O Hf O O Hf O Hf O O O Hf Hf O O O Hf Hf O O O O Hf O O Y Y O O O O O O W O O Y O O O Y W O O Y O O Y", "tags": "10111001101101000101001001100010000101111001000010001111001111100101010121112212222122111221211121121122211112112222121221122112211122122111222111111111111111111111111", "positions_angstrom": [[7.724, 2.615, 9.997], [5.072, 6.774, 6.675], [5.751, 5.849, 10.017], [8.088, 4.42, 11.954], [1.187, 6.589, 9.993], [7.881, 7.636, 6.338], [1.552, 8.604, 6.68], [5.834, 8.394, 10.914], [4.186, 5.472, 9.988], [4.148, 9.952, 6.513], [8.382, 0.163, 11.811], [3.045, 6.446, 14.883], [2.979, 3.093, 6.582], [3.641, 2.05, 12.6], [3.766, 5.393, 8.405], [9.77, 1.144, 8.769], [4.413, 2.364, 6.813], [5.833, 8.958, 12.422], [8.202, 1.289, 9.173], [3.953, 4.051, 10.757], [1.189, 4.68, 8.164], [5.832, 3.13, 6.506], [1.947, 0.137, 12.358], [2.469, 7.542, 7.545], [9.342, 5.638, 5.616], [1.943, 6.745, 11.407], [3.496, 0.539, 12.06], [9.357, 4.074, 6.063], [6.7, 7.83, 8.529], [0.802, 9.751, 7.544], [3.489, 6.643, 10.893], [0.252, 5.694, 9.025], [4.373, 0.968, 5.965], [9.897, 6.681, 8.024], [2.63, 5.498, 6.082], [7.988, 6.883, 10.628], [3.447, 0.871, 8.967], [7.323, 9.743, 12.65], [0.703, 9.862, 10.121], [5.975, 3.003, 12.074], [1.443, 8.168, 12.002], [7.42, 2.819, 6.785], [1.883, 1.278, 8.783], [4.023, 4.464, 13.391], [0.444, 3.66, 5.975], [4.423, 2.023, 8.402], [1.805, 4.212, 6.707], [0.62, 0.262, 8.783], [7.438, 7.462, 15.791], [3.784, 10.035, 8.105], [9.432, 7.019, 6.484], [6.34, 7.835, 6.952], [4.63, 10.017, 12.617], [9.786, 5.079, 10.2], [6.562, 7.25, 10.02], [1.795, 5.654, 12.608], [8.34, 2.939, 5.377], [7.462, 1.465, 7.719], [4.856, 8.409, 17.229], [3.78, 0.551, 10.482], [4.412, 3.418, 12.198], [8.872, 5.75, 11.413], [2.617, 5.162, 13.955], [3.541, 6.37, 7.13], [8.438, 3.956, 7.461], [7.975, 0.057, 10.23], [2.795, 9.296, 5.807], [7.515, 2.977, 11.572], [5.598, 9.187, 6.387], [8.289, 1.704, 12.303], [0.24, 7.899, 5.941], [0.854, 9.635, 11.706], [7.774, 3.007, 22.605], [8.716, 9.853, 15.784], [2.435, 6.415, 20.49], [1.162, 4.711, 20.635], [7.773, 10.008, 22.605], [3.935, 1.254, 23.102], [0.863, 2.902, 18.8], [1.27, 6.503, 24.197], [7.817, 1.256, 24.562], [10.302, 6.505, 22.803], [10.301, 3.004, 22.805], [7.382, 3.201, 20.377], [2.564, 4.753, 24.573], [1.27, 3.003, 24.197], [8.692, 10.064, 18.803], [0.734, 9.943, 19.082], [8.991, 1.128, 20.923], [7.817, 4.755, 24.56], [6.524, 3.002, 24.192], [3.999, 6.516, 19.151], [9.187, 4.754, 23.089], [2.323, 2.968, 20.452], [4.659, 4.62, 18.541], [7.544, 10.072, 20.557], [0.124, 1.253, 24.618], [1.145, 1.266, 20.69], [6.055, 7.827, 13.534], [5.377, 1.252, 24.623], [6.439, 1.378, 20.7], [6.871, 7.5, 18.598], [1.27, 10.002, 24.198], [0.123, 4.754, 24.619], [2.523, 6.506, 22.616], [6.102, 10.02, 19.136], [10.191, 4.652, 19.229], [8.837, 4.737, 20.964], [4.968, 1.268, 19.207], [10.3, 10.003, 22.806], [8.847, 3.009, 19.019], [3.698, 1.231, 20.911], [5.048, 10.003, 22.81], [6.524, 6.502, 24.191], [2.564, 1.256, 24.574], [5.377, 8.252, 24.623], [4.968, 8.286, 19.355], [9.187, 1.254, 23.09], [1.201, 8.17, 20.806], [2.522, 3.008, 22.614], [7.774, 6.507, 22.604], [7.537, 6.637, 20.512], [9.796, 9.929, 12.239], [2.565, 8.255, 24.571], [3.936, 8.253, 23.1], [8.941, 8.338, 20.919], [10.288, 8.167, 19.369], [5.377, 4.753, 24.622], [7.816, 8.254, 24.559], [4.133, 9.327, 15.068], [2.244, 9.985, 20.507], [10.147, 1.206, 19.24], [0.123, 8.252, 24.619], [5.048, 3.003, 22.81], [10.114, 8.09, 17.216], [6.524, 10.002, 24.192], [9.188, 8.253, 23.089], [2.884, 4.806, 17.444], [3.652, 8.318, 20.959], [3.479, 2.706, 18.738], [5.048, 6.502, 22.808], [3.935, 4.753, 23.101], [2.522, 10.009, 22.615], [3.673, 4.607, 20.84], [5.077, 7.117, 15.433], [7.074, 9.413, 17.225], [9.327, 6.583, 12.722], [5.223, 0.529, 17.098], [5.72, 5.361, 16.976], [6.346, 8.252, 20.931], [9.042, 6.416, 19.119], [3.536, 9.987, 18.863], [0.034, 9.632, 16.266], [2.858, 1.096, 16.158], [1.959, 9.122, 16.72], [8.556, 8.174, 13.974], [5.993, 2.964, 18.785], [6.411, 5.053, 19.989], [0.288, 9.024, 14.621], [7.818, 5.975, 17.26], [3.665, 10.042, 16.592], [10.175, 4.994, 17.18], [1.121, 6.581, 18.878], [1.46, 6.26, 16.68], [1.728, 4.266, 14.967], [0.193, 0.866, 16.892], [1.875, 2.942, 16.787]]}, "structure_after_r2SCAN": {"cell_angstrom": [10.5, 10.5, 30.0], "elements": "O O O O O O Si O Si Si Si O O O O O Si Si Si O O O O O O Si Si Si O O O Si O O O O Si O O O O Si O O O O Si Si O O Si Si O O Si O O O O O Si Si Si Si O O O Si O O O Si O O Hf O O Hf O Hf O O O Hf O Hf O O O O Hf O Hf Hf Hf Hf O O O O O O Hf O O O Hf O Hf O O O O Hf O O Hf Hf O O O Hf O O Hf O Hf O O O Hf Hf O O O Hf Hf O O O O Hf O O Y Y O O O O O O W O O Y O O O Y W O O Y O O Y", "tags": "10111001101101000101001001100010000101111001000010001111001111100101010121112212222122111221211121121122211112112222121221122112211122122111222111111111111111111111111", "positions_angstrom": [[7.752, 2.62, 9.985], [5.072, 6.774, 6.675], [5.794, 5.826, 9.996], [8.112, 4.39, 11.953], [1.179, 6.595, 9.97], [7.881, 7.636, 6.338], [1.552, 8.604, 6.68], [5.846, 8.402, 10.862], [4.23, 5.444, 9.969], [4.148, 9.952, 6.513], [8.42, 0.132, 11.797], [3.02, 6.252, 14.775], [2.979, 3.093, 6.582], [3.669, 2.03, 12.56], [3.766, 5.393, 8.405], [9.77, 1.144, 8.769], [4.413, 2.364, 6.813], [5.873, 8.936, 12.384], [8.202, 1.289, 9.173], [4.021, 3.998, 10.69], [1.189, 4.68, 8.164], [5.832, 3.13, 6.506], [1.988, 0.104, 12.355], [2.469, 7.542, 7.545], [9.342, 5.638, 5.616], [1.972, 6.71, 11.361], [3.53, 0.508, 12.048], [9.357, 4.074, 6.063], [6.7, 7.83, 8.529], [0.802, 9.751, 7.544], [3.519, 6.615, 10.849], [0.252, 5.694, 9.025], [4.373, 0.968, 5.965], [9.897, 6.681, 8.024], [2.63, 5.498, 6.082], [8.005, 6.872, 10.673], [3.447, 0.871, 8.967], [7.358, 9.71, 12.619], [0.74, 9.857, 10.113], [6.026, 2.928, 12.048], [1.513, 8.137, 11.955], [7.42, 2.819, 6.785], [1.883, 1.278, 8.783], [4.126, 4.446, 13.292], [0.444, 3.66, 5.975], [4.423, 2.023, 8.402], [1.805, 4.212, 6.707], [0.62, 0.262, 8.783], [7.519, 7.05, 15.542], [3.784, 10.035, 8.105], [9.432, 7.019, 6.484], [6.34, 7.835, 6.952], [4.698, 10.024, 12.591], [9.778, 5.028, 10.146], [6.588, 7.236, 10.018], [1.828, 5.536, 12.473], [8.34, 2.939, 5.377], [7.462, 1.465, 7.719], [4.966, 7.992, 16.952], [3.8, 0.529, 10.468], [4.475, 3.362, 12.128], [8.915, 5.694, 11.381], [2.637, 5.004, 13.804], [3.541, 6.37, 7.13], [8.438, 3.956, 7.461], [7.98, 0.052, 10.22], [2.795, 9.296, 5.807], [7.564, 2.941, 11.567], [5.598, 9.187, 6.387], [8.35, 1.676, 12.285], [0.24, 7.899, 5.941], [0.897, 9.6, 11.698], [7.894, 2.537, 22.306], [8.825, 9.467, 15.596], [2.542, 5.958, 20.204], [1.277, 4.255, 20.368], [7.893, 9.538, 22.307], [4.055, 0.783, 22.803], [0.976, 2.466, 18.542], [1.39, 6.032, 23.898], [7.937, 0.785, 24.263], [10.422, 6.034, 22.504], [10.421, 2.534, 22.506], [7.49, 2.749, 20.086], [2.684, 4.283, 24.274], [1.39, 2.532, 23.899], [8.814, 9.576, 18.53], [0.842, 9.48, 18.784], [9.107, 0.653, 20.634], [7.937, 4.285, 24.261], [6.644, 2.532, 23.893], [4.097, 6.066, 18.858], [9.307, 4.283, 22.791], [2.441, 2.511, 20.164], [4.746, 4.166, 18.251], [7.659, 9.612, 20.274], [0.244, 0.783, 24.319], [1.262, 0.805, 20.397], [6.133, 7.729, 13.402], [5.497, 0.782, 24.324], [6.562, 0.93, 20.402], [6.975, 7.042, 18.318], [1.39, 9.532, 23.899], [0.243, 4.284, 24.32], [2.643, 6.036, 22.317], [6.202, 9.565, 18.876], [10.294, 4.193, 18.972], [8.948, 4.28, 20.665], [5.09, 0.829, 18.926], [10.42, 9.532, 22.508], [8.952, 2.537, 18.738], [3.814, 0.764, 20.616], [5.168, 9.533, 22.511], [6.644, 6.032, 23.892], [2.684, 0.786, 24.276], [5.497, 7.782, 24.324], [5.077, 7.826, 19.07], [9.307, 0.783, 22.791], [1.303, 7.714, 20.516], [2.642, 2.537, 22.316], [7.894, 6.036, 22.306], [7.64, 6.181, 20.218], [9.83, 9.893, 12.196], [2.685, 7.785, 24.273], [4.056, 7.782, 22.802], [9.046, 7.87, 20.627], [10.383, 7.71, 19.085], [5.497, 4.282, 24.324], [7.936, 7.784, 24.261], [4.161, 8.925, 14.821], [2.355, 9.527, 20.21], [10.269, 0.76, 18.962], [0.243, 7.781, 24.321], [5.168, 2.532, 22.511], [10.248, 7.632, 16.903], [6.644, 9.531, 23.893], [9.308, 7.782, 22.791], [2.96, 4.362, 17.188], [3.757, 7.869, 20.657], [3.589, 2.251, 18.45], [5.168, 6.032, 22.51], [4.055, 4.282, 22.803], [2.642, 9.539, 22.317], [3.794, 4.145, 20.526], [5.159, 6.709, 15.202], [7.191, 8.96, 16.981], [9.51, 6.465, 12.65], [5.358, 0.102, 16.82], [5.804, 4.941, 16.687], [6.442, 7.779, 20.648], [9.142, 5.961, 18.814], [3.645, 9.556, 18.558], [0.193, 9.259, 16.066], [2.974, 0.719, 15.906], [2.039, 8.768, 16.494], [8.566, 8.01, 13.842], [6.102, 2.526, 18.495], [6.522, 4.601, 19.694], [0.42, 8.828, 14.379], [7.922, 5.51, 16.96], [3.776, 9.665, 16.35], [10.258, 4.504, 16.92], [1.204, 6.112, 18.625], [1.485, 5.84, 16.453], [1.77, 4.015, 14.726], [0.286, 0.504, 16.677], [1.921, 2.546, 16.511]]}, "run_times": ["melt and quench of 2 cells with the learned potential PET-MAD, 64 runs (167 atoms): 2,083 to 6,681 s each on 4 vCPUs (AMD EPYC, Intel Xeon).", "r²SCAN relaxation, 128 runs (167 atoms): 107 to 625 s each on 16 vCPUs (AMD EPYC, Intel Xeon).", "HSE06 single point, 4 runs (167 atoms): 434 to 575 s each on 16 vCPUs (AMD EPYC)."]}